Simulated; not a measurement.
{"material": "amorphous SiO₂/largely crystalline HfO₂ with an oxide layer of 50% Ag and 50% Dy", "family": "dipole layers between amorphous silica and largely crystalline hafnia", "design": {"dopant": "Ag", "codopant": "Dy", "share": 50}, "added_cations_1e14_per_cm2": {"Ag": 3.63, "Dy": 3.63}, "method": "Learned potentials made this structure. NEP89 quenched the two films, and PET-MAD relaxed them, and then, with every mass set to 25 u, melted the middle of the stack at 5000 K, held it at 3200 K for 4.5 ps, cooled it to 1400 K in 9 ps and then to 100 K, and relaxed it. r²SCAN in our DFT code at 500 eV (PAW, Γ point, dipole correction) then relaxed it for up to 12 steps, towards 0.12 eV/Å. Atoms tagged 0 stayed where the potentials put them, and those tagged 2 moved as one body. The undoped stacks' and crystalline oxides' values were calculated beforehand in our DFT code, with the same PAW files. A threshold shift is the vacuum step of a blank, which is the same stack with a layer of HfO₂, less this stack's. The learned potential is poor for open 4f shells, so it melted Y in place of Dy, and only the DFT relaxation tells the two apart. There Dy is trivalent, with its 4f electrons held in the core, so their levels are left out of the gap.", "check_against_measurements": "This method missed its check: for six elements, differences between mean shifts were 0.32 V off, where 0.25 was allowed and predicting no change gives 0.44. That supports a large change's direction, and not its size. The other quantities are unchecked. No measured shift was compared for Ag. Measured with Dy alone, in other stacks: about −0.25 V from a 1 nm cap, of which an unknown share reached the interface (Van Elshocht et al., Journal of Vacuum Science and Technology B 27, 209, 2009).", "limits": "There is no silicon channel, gate metal or fixed charge, and the layer was put at the interface by hand. The potentials have no explicit long-range electrostatics. PET-MAD's energies favour large dipoles more than r²SCAN's do, so it probably exaggerates differences between layers. The slab's free faces can set its gap. The melt's height is fixed by an assumed volume for each oxide, which the added thickness mostly repeats.", "note": "This is one small glass. Its step scatters from glass to glass by 0.6 to 1.2 V, depending on the layer, so only the mean of many is a prediction. A state's shares are as our DFT code divides it among the atoms, and another division would give other shares.", "caution": "Some of these results are doubtful; see the notes after them.", "zero_of_the_shifts": "The blank only adds HfO₂ to HfO₂, which should shift nothing, yet its vacuum step lies 0.26 ± 0.05 V from that of the stack with no layer, for an unknown cause. So the zero of these shifts is unsure by about that much, and those from the blank were mostly more negative than the measured ones.", "threshold_shift_of_all_cells_V": {"mean": -0.834, "standard_error": 0.084, "cells": 120, "mean_from_the_stack_with_no_layer": -0.566}, "r2SCAN": {"vacuum_step_hafnia_less_silica_eV": -2.991, "slab_gap_eV": 1.907, "highest_filled_state_shares": {"O": 0.38, "Si": 0.03, "Hf": 0.0, "Ag": 0.59, "Dy": 0.0}, "lowest_empty_state_shares": {"O": 0.39, "Si": 0.0, "Hf": 0.61, "Ag": 0.0, "Dy": 0.0}, "threshold_shift_V": 1.576, "largest_force_left_eV_per_angstrom": 0.287, "dopants": {"Ag": {"effective_coordination_number": 2.55, "oxygen_bond_angstrom": 2.246, "share_of_its_oxygens_on_Si": 0.88, "share_of_its_oxygens_on_Hf": 0.12}, "Dy": {"effective_coordination_number": 4.97, "oxygen_bond_angstrom": 2.242, "share_of_its_oxygens_on_Si": 0.4, "share_of_its_oxygens_on_Hf": 0.65}}, "Si_O_Si_bridges": 41, "oxygens_on_one_Si": 14, "O_O_bonds": 0}, "structure_from_the_learned_potentials": {"cell_angstrom": [10.5, 10.5, 29.0], "elements": "O O O O O Si Si O Si Si Si O Si Si O O O Si O Si Si O O Si Si Si O O O O O Si O O O O O O O O Si O O O Si O O O O O O O O Si O O O Si Si O Si Si Si O Si O Si O O O O O Hf O O O Hf O Hf O O O O O O O Hf O O O Hf Hf O O O O Hf O O O O O O Hf Hf O Hf O Hf O O Hf O O Hf Hf O O Hf O Hf O Hf O Hf O Hf O O Hf O Hf O O Hf O O O O O O O Hf Hf O Ag Ag O Ag Dy Dy O O Dy O Ag Dy O O O", "tags": "1010110000001111001011010011000100110011101000010101110010110100101101102112222212121122122122212121111111122221112221122112111222121212212112111111111111111111", "positions_angstrom": [[9.823, 7.999, 11.146], [6.463, 9.793, 5.37], [7.208, 7.793, 12.134], [7.145, 3.904, 5.75], [5.879, 3.583, 13.897], [10.34, 1.039, 11.537], [5.062, 9.721, 6.208], [4.737, 3.018, 6.294], [2.286, 0.317, 6.287], [1.471, 7.931, 7.556], [6.609, 5.971, 8.643], [3.157, 4.156, 8.024], [1.254, 3.898, 16.055], [8.838, 7.201, 12.207], [1.122, 8.231, 9.132], [6.526, 4.57, 16.349], [5.326, 6.929, 8.268], [5.747, 4.28, 6.485], [2.628, 5.69, 10.12], [3.699, 2.698, 7.483], [0.775, 8.607, 10.681], [3.945, 0.728, 10.92], [3.79, 0.089, 5.651], [6.501, 3.253, 15.447], [8.681, 3.822, 6.318], [6.807, 9.943, 8.637], [0.692, 10.223, 10.963], [4.614, 7.434, 11.084], [4.597, 8.189, 6.098], [6.177, 4.528, 8.036], [0.676, 4.201, 8.662], [4.013, 2.235, 10.238], [8.748, 3.639, 7.938], [8.982, 10.395, 5.43], [0.27, 2.57, 16.072], [6.76, 6.256, 10.199], [1.889, 9.407, 6.999], [8.011, 6.479, 7.922], [0.722, 2.183, 12.299], [7.558, 0.938, 8.848], [2.132, 4.349, 9.275], [4.516, 2.015, 8.702], [7.819, 2.401, 15.254], [9.978, 0.842, 7.647], [9.97, 1.032, 6.031], [5.452, 10.163, 7.747], [8.366, 7.775, 5.607], [4.957, 3.118, 11.317], [2.732, 6.909, 7.304], [2.019, 7.892, 11.489], [0.962, 0.732, 5.423], [3.283, 5.804, 12.672], [2.613, 3.041, 10.237], [3.133, 6.695, 11.325], [9.45, 2.54, 5.671], [2.49, 1.681, 7.161], [4.54, 9.47, 13.001], [7.912, 9.303, 5.948], [4.598, 0.399, 12.355], [6.493, 9.034, 9.945], [9.066, 6.73, 6.662], [6.203, 7.664, 10.835], [4.341, 6.862, 6.959], [4.889, 5.607, 6.054], [5.366, 2.564, 12.786], [9.337, 5.275, 5.98], [8.995, 1.786, 8.669], [9.252, 7.454, 13.728], [0.046, 7.358, 6.992], [1.593, 3.968, 17.723], [9.64, 1.772, 10.161], [7.828, 9.237, 7.582], [9.582, 9.442, 22.09], [3.998, 5.965, 19.978], [6.901, 5.758, 19.193], [0.195, 0.692, 21.811], [6.914, 7.692, 23.181], [5.762, 2.442, 23.621], [4.323, 2.44, 22.101], [2.954, 9.434, 23.563], [9.014, 9.406, 19.678], [0.51, 5.943, 23.626], [9.383, 5.993, 19.967], [5.763, 5.946, 23.621], [4.589, 9.856, 15.95], [9.35, 2.422, 19.982], [6.915, 4.193, 23.187], [2.953, 5.937, 23.575], [4.049, 9.487, 19.848], [0.196, 4.19, 21.814], [9.58, 2.442, 22.093], [0.207, 5.909, 17.948], [2.917, 0.691, 21.616], [5.443, 4.19, 21.805], [2.954, 2.433, 23.58], [1.254, 0.623, 17.828], [9.581, 5.942, 22.089], [4.099, 2.388, 19.984], [0.511, 2.44, 23.63], [6.102, 1.117, 12.48], [6.296, 0.42, 18.55], [3.87, 7.713, 17.864], [6.93, 2.72, 19.273], [2.545, 0.661, 19.532], [8.191, 4.272, 19.534], [3.797, 0.883, 17.876], [5.694, 8.975, 14.595], [5.444, 7.688, 21.795], [4.326, 5.938, 22.1], [2.92, 7.678, 21.615], [8.202, 2.446, 23.559], [8.004, 7.506, 19.411], [5.33, 2.267, 16.165], [1.546, 2.44, 19.69], [1.663, 7.688, 23.2], [1.661, 4.187, 23.206], [8.17, 4.192, 21.602], [9.482, 4.174, 18.044], [2.613, 7.644, 19.453], [8.17, 0.696, 21.601], [6.911, 0.693, 23.184], [1.123, 7.764, 17.907], [0.033, 9.504, 18.032], [8.202, 9.443, 23.551], [2.857, 4.229, 19.488], [9.1, 7.258, 17.718], [8.005, 0.847, 19.472], [2.918, 4.18, 21.622], [0.512, 9.44, 23.628], [4.327, 9.439, 22.093], [9.205, 0.872, 17.924], [1.663, 0.688, 23.202], [7.444, 9.702, 14.929], [0.198, 7.693, 21.806], [5.243, 2.342, 18.285], [5.763, 9.442, 23.614], [8.202, 5.946, 23.553], [1.544, 5.835, 19.487], [8.172, 7.69, 21.599], [2.59, 3.462, 15.282], [6.072, 7.245, 15.476], [5.441, 0.692, 21.799], [0.118, 2.386, 18.196], [4.958, 9.45, 17.981], [4.308, 4.131, 18.062], [4.789, 6.178, 14.076], [9.911, 3.891, 12.403], [4.011, 1.644, 13.409], [2.161, 3.878, 12.681], [9.118, 0.782, 14.821], [8.56, 7.887, 15.597], [9.316, 0.569, 12.705], [9.947, 9.501, 16.121], [3.39, 1.472, 15.65], [6.52, 8.196, 18.242], [9.785, 5.091, 9.94], [5.427, 6.052, 17.584], [1.461, 9.443, 19.733], [0.565, 5.373, 15.991], [8.858, 5.641, 11.819]]}, "structure_after_r2SCAN": {"cell_angstrom": [10.5, 10.5, 29.0], "elements": "O O O O O Si Si O Si Si Si O Si Si O O O Si O Si Si O O Si Si Si O O O O O Si O O O O O O O O Si O O O Si O O O O O O O O Si O O O Si Si O Si Si Si O Si O Si O O O O O Hf O O O Hf O Hf O O O O O O O Hf O O O Hf Hf O O O O Hf O O O O O O Hf Hf O Hf O Hf O O Hf O O Hf Hf O O Hf O Hf O Hf O Hf O Hf O O Hf O Hf O O Hf O O O O O O O Hf Hf O Ag Ag O Ag Dy Dy O O Dy O Ag Dy O O O", "tags": "1010110000001111001011010011000100110011101000010101110010110100101101102112222212121122122122212121111111122221112221122112111222121212212112111111111111111111", "positions_angstrom": [[9.818, 7.915, 11.035], [6.463, 9.793, 5.37], [7.22, 7.798, 12.145], [7.145, 3.904, 5.75], [6.328, 3.704, 13.492], [10.236, 0.88, 11.363], [5.062, 9.721, 6.208], [4.737, 3.018, 6.294], [2.286, 0.317, 6.287], [1.471, 7.931, 7.556], [6.609, 5.971, 8.643], [3.157, 4.156, 8.024], [2.077, 4.045, 15.536], [8.878, 7.127, 12.125], [1.168, 8.164, 9.124], [7.178, 4.474, 16.032], [5.326, 6.929, 8.268], [5.747, 4.28, 6.485], [2.633, 5.695, 10.09], [3.699, 2.698, 7.483], [0.786, 8.54, 10.639], [3.969, 0.798, 10.844], [3.79, 0.089, 5.651], [7.084, 3.294, 14.946], [8.681, 3.822, 6.318], [6.807, 9.943, 8.637], [0.719, 10.165, 10.826], [4.601, 7.394, 11.082], [4.597, 8.189, 6.098], [6.177, 4.528, 8.036], [0.676, 4.201, 8.662], [3.986, 2.303, 10.194], [8.748, 3.639, 7.938], [8.982, 10.395, 5.43], [1.06, 2.746, 15.566], [6.772, 6.294, 10.197], [1.889, 9.407, 6.999], [8.011, 6.479, 7.922], [0.467, 1.86, 12.501], [7.563, 0.946, 8.838], [2.126, 4.366, 9.258], [4.516, 2.015, 8.702], [8.465, 2.588, 14.567], [9.978, 0.842, 7.647], [9.97, 1.032, 6.031], [5.452, 10.163, 7.747], [8.366, 7.775, 5.607], [4.945, 3.287, 11.148], [2.732, 6.909, 7.304], [1.998, 7.854, 11.508], [0.962, 0.732, 5.423], [3.256, 5.738, 12.643], [2.544, 3.041, 10.245], [3.118, 6.66, 11.326], [9.45, 2.54, 5.671], [2.49, 1.681, 7.161], [5.014, 9.531, 12.62], [7.912, 9.303, 5.948], [4.974, 0.482, 12.052], [6.488, 9.059, 9.966], [9.066, 6.73, 6.662], [6.172, 7.681, 10.823], [4.341, 6.862, 6.959], [4.889, 5.607, 6.054], [5.663, 2.686, 12.462], [9.337, 5.275, 5.98], [8.982, 1.822, 8.618], [9.391, 7.4, 13.606], [0.046, 7.358, 6.992], [2.35, 4.122, 17.222], [9.688, 1.809, 10.092], [7.828, 9.237, 7.582], [10.331, 9.578, 21.547], [4.775, 6.083, 19.436], [7.673, 5.917, 18.671], [0.944, 0.828, 21.267], [7.662, 7.828, 22.638], [6.511, 2.578, 23.077], [5.072, 2.576, 21.557], [3.703, 9.57, 23.019], [9.789, 9.553, 19.176], [1.259, 6.079, 23.083], [10.13, 6.118, 19.464], [6.512, 6.082, 23.077], [5.157, 9.879, 15.448], [10.122, 2.58, 19.44], [7.663, 4.329, 22.643], [3.702, 6.073, 23.031], [4.827, 9.601, 19.32], [0.944, 4.327, 21.27], [10.328, 2.579, 21.55], [1.038, 6.063, 17.372], [3.666, 0.827, 21.072], [6.191, 4.326, 21.261], [3.702, 2.569, 23.036], [2.082, 0.74, 17.198], [10.33, 6.079, 21.546], [4.869, 2.526, 19.458], [1.259, 2.576, 23.087], [6.408, 1.312, 11.922], [7.09, 0.533, 18.02], [4.67, 7.844, 17.391], [7.707, 2.848, 18.746], [3.326, 0.771, 19.0], [8.958, 4.412, 18.975], [4.617, 0.971, 17.427], [6.292, 8.918, 14.054], [6.193, 7.825, 21.252], [5.074, 6.074, 21.556], [3.669, 7.814, 21.071], [8.95, 2.582, 23.015], [8.774, 7.641, 18.908], [6.01, 2.229, 15.667], [2.304, 2.539, 19.137], [2.411, 7.824, 22.656], [2.409, 4.323, 22.663], [8.919, 4.328, 21.058], [10.265, 4.342, 17.504], [3.392, 7.798, 18.913], [8.919, 0.832, 21.058], [7.66, 0.829, 22.64], [1.96, 7.922, 17.335], [0.805, 9.621, 17.465], [8.95, 9.579, 23.008], [3.597, 4.34, 18.957], [9.97, 7.444, 17.31], [8.781, 0.986, 18.928], [3.666, 4.316, 21.079], [1.26, 9.576, 23.084], [5.076, 9.575, 21.549], [10.004, 1.011, 17.404], [2.411, 0.824, 22.658], [7.874, 9.817, 14.705], [0.947, 7.829, 21.262], [6.029, 2.491, 17.734], [6.511, 9.578, 23.07], [8.951, 6.082, 23.01], [2.316, 5.986, 18.949], [8.921, 7.826, 21.055], [3.43, 3.56, 14.848], [6.469, 7.237, 15.078], [6.189, 0.828, 21.255], [0.883, 2.53, 17.636], [5.76, 9.568, 17.385], [4.998, 4.222, 17.539], [4.87, 6.161, 13.936], [9.747, 3.778, 12.609], [4.488, 1.655, 13.21], [2.044, 3.778, 12.558], [9.657, 0.835, 14.251], [8.964, 8.099, 15.449], [9.111, 0.203, 12.295], [10.564, 9.611, 15.632], [3.93, 1.421, 15.339], [7.4, 8.324, 17.558], [9.851, 4.94, 10.075], [6.111, 6.124, 17.127], [2.213, 9.591, 19.197], [1.419, 5.529, 15.455], [8.789, 5.561, 11.816]]}, "notes_on_the_results": {"known_limit": "Where our DFT code holds a lanthanide's 4f shell in the core, it uses pslibrary's PAW files with an added f projector. That projector was set by agreement with VASP, so a repeat in VASP isn't wholly independent. "}, "run_times": ["melt and quench of 2 cells with the learned potential PET-MAD, 64 runs (160 atoms): 2,062 to 4,887 s each on 4 vCPUs (AMD EPYC, Intel Xeon).", "r²SCAN relaxation in our DFT code, 120 runs (160 atoms): 135 to 909 s each on 16 vCPUs (AMD EPYC, Intel Xeon).", "HSE06 single point in our DFT code, 3 runs (160 atoms): 547 to 818 s each on 16 vCPUs (AMD EPYC)."]}